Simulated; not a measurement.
{"formula": "Ba6Sr8Ca", "space_group": "R-3", "property": "band gap and magnetic moments under pressure", "method": {"name": "r²SCAN, from cells of slightly less and more volume with the shape and atoms relaxed, at 0 K", "program": "dft", "known_error": "In our tests of r²SCAN on nine mostly stiff crystals without moments, the gap's dE/d ln V was on average 1.0 eV from the measured one and its dE/dP 7 meV per GPa, though a soft crystal's error per GPa can be many times that, and those tests say nothing of a magnet's slopes."}, "notes": ["The remaining notes are on the crystal's structure and ground state.", "r²SCAN can choose the wrong magnetic order, or give one to a crystal that really has none."], "caution": "Some of these results are doubtful; see the notes after them.", "values": {"gap_slope_with_pressure_meV_per_GPa": 12.0, "gap_slope_with_log_volume_eV": -0.12, "least_direct_gap_slope_with_log_volume_eV": 0.27, "log_moment_slope_with_log_volume": 0.11, "hydrostatic_bulk_modulus_GPa": 10.0}, "structure": {"cell": {"a": 10.907, "c": 26.48}, "sites": [["Ba", "18f", 0.0221, 0.2522, 0.7097], ["Sr", "6c", 0, 0, 0.4243], ["Sr", "18f", 0.0541, 0.8012, 0.1331], ["Ca", "3a", 0, 0, 0]], "relaxed_in": "r²SCAN", "starting_structure": "a calculated one from the Alexandria database"}, "ground_state": {"method": "r²SCAN", "program": "dft", "energy_above_hull_meV_per_atom": 29, "band_gap_eV": 0.05, "magnetic_order": "antiferromagnetic"}, "notes_on_the_results": {"notes": ["With 1% less and more volume (steps of 0.01 in ln V), and the shape and atoms relaxed, in the same magnetic order, the pressure changes by +0.10 and −0.10 GPa, which is a bulk modulus of 10.0 GPa. Each 1% of volume changes a by 0.34% and c by 0.33%.", "The r²SCAN gap changes by +1 meV when squeezed and by −1 meV when stretched, so dE/d ln V is −0.12 eV and dE/dP is 12.0 meV per GPa.", "The least direct gap changes by −3 meV when squeezed and by +3 meV when stretched, so its dE/d ln V is 0.27 eV and its dE/dP is −27.2 meV per GPa.", "The integral of the spin density's size, which is 0.57 μB per atom, changes by −0.11% when squeezed and by +0.10% when stretched, so d ln m/d ln V is 0.11.", "A slope of under 1 eV in the volume is within the method's error, so even its sign is unsure.", "The remaining notes are on the crystal's structure and ground state.", "In r²SCAN, a gap as narrow as this crystal's is often half the real one, or less."]}, "run_times": {"this_property": ["r²SCAN relaxation in a fixed cell, 5 runs (15 atoms, 50 k-points, spin-polarised): from 86 s to 4.0 min (both of those: 3 steps) on 16 vCPUs, summing to 12 min.", "r²SCAN single point with band energies, 3 runs (15 atoms, 50 k-points, bands at 46 k-points, spin-polarised): 46 s to 2.5 min each on 16 vCPUs, summing to 5.6 min.", "Together these used 4.6 vCPU-hours."]}}